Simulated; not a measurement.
{"series": "Defects on a site of Al in L1₂ Al3Sc", "what_changes": "the guest", "about": "These values are gathered from the members' own records, and the series may have further members that aren't given here. A pair of members is compared in the methods that have both. The methods disagree on it if two put it in opposite orders, each by more than any stated margin, and it's otherwise too close to tell if one is within that margin. Signs are counted likewise. A percentage is null where the mean size is within the margin. Agreement between methods doesn't show that they're right.", "quantities": [{"quantity": "the relaxation volume, in Å³", "methods_and_checks": ["Plane-wave PAW DFT, from supercells' stresses, with each method on its own lattice. On about 4×4×4 k-points the main method (PBEsol, or RPBE in Fe, Co and Ni) missed 63 measured volumes of solutes and vacancies in elemental metals by just over 25% of their mean size on average, with every clear sign right, which narrowly fails a mark that was set beforehand. It was worst in iron and for both vacancies that were checked, whose contractions came out about twice the measured ones. No compound was checked. The series' departures from straight lines depend on the k-mesh, and are unsure."], "members": [{"member": "Ag on a site of Al", "PBEsol": 1.7, "r²SCAN": 2.3, "RPBE": 2.8}, {"member": "Au on a site of Al", "PBEsol": 0.5, "r²SCAN": 0.9, "RPBE": 1.2}, {"member": "Be on a site of Al", "PBEsol": -5.7, "r²SCAN": -5.4, "RPBE": -6.2}, {"member": "Cd on a site of Al", "PBEsol": 5.0, "r²SCAN": 5.7, "RPBE": 6.4}, {"member": "Co on a site of Al", "PBEsol": -6.7, "r²SCAN": -5.1, "RPBE": -6.3}, {"member": "Cr on a site of Al", "PBEsol": 0.0, "r²SCAN": 2.3, "RPBE": 1.4}, {"member": "Cu on a site of Al", "PBEsol": -4.0, "r²SCAN": -3.6, "RPBE": -3.4}, {"member": "Fe on a site of Al", "PBEsol": -5.0, "r²SCAN": -2.7, "RPBE": -3.9}, {"member": "Ga on a site of Al", "PBEsol": -1.0, "r²SCAN": -0.8, "RPBE": -0.2}, {"member": "Ge on a site of Al", "PBEsol": -0.8, "r²SCAN": -0.9, "RPBE": 0.2}, {"member": "Hf on a site of Al", "PBEsol": 11.3, "r²SCAN": 11.9, "RPBE": 12.7}, {"member": "In on a site of Al", "PBEsol": 6.5, "r²SCAN": 6.9, "RPBE": 7.8}, {"member": "Ir on a site of Al", "PBEsol": -3.8, "r²SCAN": -3.6, "RPBE": -4.0}, {"member": "Li on a site of Al", "PBEsol": 1.5, "r²SCAN": 2.1, "RPBE": 1.8}, {"member": "Mg on a site of Al", "PBEsol": 5.7, "r²SCAN": 6.0, "RPBE": 6.2}, {"member": "Mn on a site of Al", "PBEsol": -2.3, "r²SCAN": 1.0, "RPBE": -0.7}, {"member": "Mo on a site of Al", "PBEsol": 2.1, "r²SCAN": 2.6, "RPBE": 2.4}, {"member": "Nb on a site of Al", "PBEsol": 6.9, "r²SCAN": 7.5, "RPBE": 7.6}, {"member": "Ni on a site of Al", "PBEsol": -6.1, "r²SCAN": -5.8, "RPBE": -5.7}, {"member": "P on a site of Al", "PBEsol": -3.1, "r²SCAN": -3.0, "RPBE": -2.2}, {"member": "Pd on a site of Al", "PBEsol": -1.6, "r²SCAN": -1.2, "RPBE": -1.1}, {"member": "Re on a site of Al", "PBEsol": -1.3, "r²SCAN": -1.1, "RPBE": -1.4}, {"member": "Rh on a site of Al", "PBEsol": -3.1, "r²SCAN": -2.8, "RPBE": -2.9}, {"member": "Ru on a site of Al", "PBEsol": -2.9, "r²SCAN": -2.6, "RPBE": -2.8}, {"member": "S on a site of Al", "PBEsol": 1.2, "r²SCAN": 2.1, "RPBE": 3.0}, {"member": "Sb on a site of Al", "PBEsol": 7.7, "r²SCAN": 7.8, "RPBE": 9.4}, {"member": "Sc on a site of Al", "PBEsol": 11.1, "r²SCAN": 11.7, "RPBE": 12.5}, {"member": "Si on a site of Al", "PBEsol": -3.7, "r²SCAN": -3.7, "RPBE": -3.4}, {"member": "Ta on a site of Al", "PBEsol": 6.4, "r²SCAN": 6.9, "RPBE": 7.1}, {"member": "Ti on a site of Al", "PBEsol": 5.2, "r²SCAN": 6.0, "RPBE": 6.1}, {"member": "W on a site of Al", "PBEsol": 2.0, "r²SCAN": 2.3, "RPBE": 2.2}, {"member": "Y on a site of Al", "PBEsol": 19.1, "r²SCAN": 20.1, "RPBE": 21.4}, {"member": "Zn on a site of Al", "PBEsol": -1.5, "r²SCAN": -1.2, "RPBE": -0.7}, {"member": "Zr on a site of Al", "PBEsol": 12.8, "r²SCAN": 13.6, "RPBE": 14.1}, {"member": "a vacancy of Al", "PBEsol": -1.4, "r²SCAN": -0.7, "RPBE": -1.3}], "agreement": {"margin": 0.7, "all methods": {"on_each_member's_sign": {"agree": 28, "disagree": 1, "too_close_to_tell": 6}, "on_each_pair's_order": {"agree": 520, "disagree": 9, "too_close_to_tell": 66}}, "r²SCAN against PBEsol": {"on_each_member's_sign": {"agree": 31, "disagree": 1, "too_close_to_tell": 3}, "on_each_pair's_order": {"agree": 525, "disagree": 8, "too_close_to_tell": 62}, "mean_difference": 0.651, "mean_absolute_difference_as_percent_of_the_mean_size": 14.3, "mean_absolute_difference_in_changes_between_members_as_percent_of_their_mean_size": 9.8}, "RPBE against PBEsol": {"on_each_member's_sign": {"agree": 29, "disagree": 0, "too_close_to_tell": 6}, "on_each_pair's_order": {"agree": 532, "disagree": 1, "too_close_to_tell": 62}, "mean_difference": 0.783, "mean_absolute_difference_as_percent_of_the_mean_size": 18.0, "mean_absolute_difference_in_changes_between_members_as_percent_of_their_mean_size": 10.9}}}]}